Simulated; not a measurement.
{"formula": "SrZn2Sb2", "space_group": "Amm2", "property": "electric field gradients and quadrupole couplings", "method": {"name": "r²SCAN+rVV10", "program": "dft", "known_error": "In our tests on 74 crystals, 83 quadrupole couplings of various elements lay typically 10% from the measured ones, and within 25% four times in five, though small ones can be far off."}, "notes": ["The gradients are for atoms at rest. Vzz is the tensor's principal value of largest size. A coupling is the size of eQVzz/h, for the isotope's tabulated quadrupole moment Q (Stone, IAEA, INDC(NDS)-0833, 2021). A site's number counts its element's sites in the structure's order.", "Spin–orbit coupling is left out, which can move the gradients at and beside Sb. In our tests it moved some heavy elements' by next to nothing, and Bi's in Bi₂Se₃ by over half."], "caution": "Some of these results are doubtful; see the notes after them.", "structure": {"cell": {"a": 4.409, "b": 4.372, "c": 14.129}, "sites": [["Sr", "2a", 0, 0, 0], ["Zn", "2a", 0, 0, 0.2905], ["Zn", "2b", 0.5, 0, 0.7862], ["Sb", "2a", 0, 0, 0.68], ["Sb", "2b", 0.5, 0, 0.4116]], "relaxed_in": "r²SCAN+rVV10", "starting_structure": "a calculated one from the Alexandria database"}, "values": {"sites": {"Sr": {"Vzz_1e21_V_per_m2": -3.57, "asymmetry": 0.05, "isotope": "87Sr", "quadrupole_coupling_size_MHz": 26.3, "highest_NQR_line_MHz": 4.39}, "Zn1": {"Vzz_1e21_V_per_m2": 2.13, "asymmetry": 0.09, "isotope": "67Zn", "quadrupole_coupling_size_MHz": 6.27, "highest_NQR_line_MHz": 1.88}, "Zn2": {"Vzz_1e21_V_per_m2": 3.19, "asymmetry": 0.62, "isotope": "67Zn", "quadrupole_coupling_size_MHz": 9.41, "highest_NQR_line_MHz": 2.65}, "Sb1": {"Vzz_1e21_V_per_m2": 2.62, "asymmetry": 0.45, "Vzz_axis": "along a", "isotope": "121Sb", "quadrupole_coupling_size_MHz": 34.4, "highest_NQR_line_MHz": 9.95}, "Sb2": {"Vzz_1e21_V_per_m2": -1.45, "asymmetry": 0.3, "Vzz_axis": "along b", "isotope": "121Sb", "quadrupole_coupling_size_MHz": 19.1, "highest_NQR_line_MHz": 5.62}}}, "ground_state": {"method": "r²SCAN+rVV10", "program": "dft", "energy_above_hull_meV_per_atom": 65, "magnetic_order": "none"}, "notes_on_the_results": {"notes": ["At Sb2, a coarser mesh of k-points changes the gradient by 6%.", "By Löwdin's projections, Sb1's p orbital along the axis of Vzz holds 1.45 electrons, and the two across it 1.46 each on average; Sb2's p orbital along the axis of Vzz holds 1.43 electrons, and the two across it 1.45 each on average. These counts move charge from anions to cations, so they compare only between sites with like neighbours, and to about 0.03 electron. In our tests an imbalance of under 0.2 electron followed the gradient poorly.", "At Sr, Zn1 and Zn2, a coarser mesh of k-points may change the gradient by up to a quarter, or by 0.04 × 10²¹ V/m² where it is small.", "The remaining notes are on the crystal's structure and ground state.", "The crystal lies 65 meV per atom above another structure of this formula, a measured one (COD 7221361) in space group P-3m1.", "The ground state's bands, in r²SCAN+rVV10, touch or overlap only slightly, and that functional can close a real gap."]}, "run_times": {"this_property": ["r²SCAN+rVV10 single point with electric field gradients, 2 runs (5 atoms): 9 s (1,350 k-points) and 27 s (2,940 k-points) on 16 vCPUs (Intel Xeon).", "r²SCAN+rVV10 single point (5 atoms, 672 k-points): 56 s on 4 vCPUs (Intel Xeon).", "Together these used 13 vCPU-minutes."]}}